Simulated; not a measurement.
{"formula": "TlSrMnI5", "space_group": "C2/c", "property": "magnetic ground state among collinear orders", "method": {"name": "r²SCAN+U+rVV10 (U = 1.7 eV on Mn)", "program": "dft", "known_error": "On oxides and halides with a U in our tests, it told rightly whether a magnet has a net moment or is an antiferromagnet in 158 of 184, missed measured ordered moments by 0.3 μB on average, and gave an order to 10 of 11 that really have none. Its competing phases and elements may have used any of our builds. Put on one zero, their energies agreed within 0.13 meV per atom in nine of ten, but about one magnetic run in fifty ended in another state."}, "notes": ["The moments are spins alone, and a site's is that within a sphere whose radius is about 0.4 of its atom's shortest bond.", "The values with spin–orbit coupling rest on a further run, with no atom moved and the spins started along c. All the others leave it out.", "In our tests on five chlorides and bromides, the gap in r²SCAN with a U was up to 1.5 eV too narrow.", "With spin–orbit coupling a gap in r²SCAN+U+rVV10 is usually too narrow, so it needn't be nearer the real one than the gap without."], "caution": "Some of these results are doubtful; see the notes after them.", "values": {"magnetic_order": "antiferromagnetic", "kind_of_order_is_decided_in_this_method": false, "net_moment_μB_per_formula_unit": 0.0, "site_moments_μB": {"Mn": [4.52, -4.52]}, "with_spin_orbit": {"sizes_of_spin_moments_μB": {"Mn": 4.52}}, "without_it_on_the_same_k_points": {"sizes_of_spin_moments_μB": {"Mn": 4.52}}, "list_of_orders": [{"order": "spins opposed in none of the Mn–Mn pairs at 6.22 Å and half at 7.39 Å", "energy_meV_per_magnetic_atom": -0.4}, {"order": "spins opposed in half of the Mn–Mn pairs at 6.22 Å and none at 7.39 Å", "energy_meV_per_magnetic_atom": -0.3}, {"order": "spins opposed in all of the Mn–Mn pairs at 6.22 Å and none at 7.39 Å", "energy_meV_per_magnetic_atom": -0.3}, {"order": "spins opposed in all of the Mn–Mn pairs at 6.22 Å and half at 7.39 Å", "energy_meV_per_magnetic_atom": -0.3}, {"order": "the ground state's order (spins opposed in all of the Mn–Mn pairs at 6.22 Å and all at 7.39 Å)", "energy_meV_per_magnetic_atom": -0.2}, {"order": "parallel spins", "energy_meV_per_magnetic_atom": 0}]}, "structure": {"cell": {"a": 10.195, "b": 13.564, "c": 11.093, "beta": 112.57}, "sites": [["Tl", "4e", 0, 0.3614, 0.25], ["Sr", "4a", 0, 0, 0], ["Mn", "4e", 0, 0.6798, 0.25], ["I", "4e", 0, 0.11, 0.25], ["I", "8f", 0.1429, 0.2092, 0.6373], ["I", "8f", 0.1704, 0.4331, 0.9546]], "relaxed_in": "r²SCAN+U+rVV10 (U = 1.7 eV on Mn)", "starting_structure": "a calculated one from the Alexandria database"}, "ground_state": {"method": "r²SCAN+U+rVV10", "program": "dft", "energy_above_hull_meV_per_atom": 77}, "notes_on_the_results": {"notes": ["By their coarse meshes of k-points, the list's energies can be several meV off.", "The lowest orders that were compared lie within 1 meV per magnetic atom of each other, so in this method the crystal would order only below about 10 K, if at all, unless other pairs of spins couple more strongly.", "The magnetic order is undecided, since the lowest states are too close to rank with confidence. One of them has a net moment of 5.0 μB per formula unit, and the values are for another. Spins are opposed in all of the Mn–Mn pairs at 6.22 Å and in all at 7.39 Å. The spins form alternating (001) layers, 5.1 Å apart. With its spins parallel, the net moment is 5.00 μB per formula unit, which counts the spin outside the spheres too.", "This is the lowest state found from nine collinear starts. The list's distances and energies, per Mn, are from rougher runs with fewer k-points, on the structure relaxed from parallel spins. With the full k-points, and relaxed only where that promised a gain, this state lies 0.2 meV per Mn below parallel spins. Relaxing this order promised next to no gain, so its structure is the one to which the parallel start relaxed. The order that is lowest in the list has no final run to set against this one, so the pattern of the opposed spins is in doubt. The gap depends on the order: in r²SCAN+U+rVV10 and on the same k-points, another state, with a net moment of 5.0 μB per formula unit, has a gap that is 0.10 eV narrower. The list leaves out further states, from −0.3 up."]}}